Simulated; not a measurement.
{"formula": "BeCdGe2P4", "space_group": "I-4", "property": "point defect", "of": {"defect": "Ge on Cd's site"}, "method": {"name": "r²SCAN supercell at one k-point, searched from several starting structures in PBEsol, corrected for its size, and set against HSE06's band edges", "program": "VASP 6.6.1, with our DFT code for the band edges and the permittivity, and pydefect 0.10.1 for the correction"}, "notes": ["Charges from +2 to 0 were calculated, in a supercell of 48 atoms whose images lie 10.1 Å apart. There, at one mean-value k-point, away from Γ, VASP relaxed eleven defect structures with PBEsol, and then, with r²SCAN, the best at each charge that the defect held. A relaxation stops, often at its first step in the second functional, once it is predicted to gain under 4 meV more in the first or 8 meV in the second, and that gain is counted. One that runs out of steps may have up to 50 meV left. The size correction (after Kumagai and Oba) uses a static permittivity of 12.0 to 12.4 by axis.", "The remaining notes are on the crystal's structure and ground state.", "The gap in r²SCAN is typically 20 to 30% too narrow, by our tests."], "caution": "Some of these results are doubtful; see the notes after them.", "structure": {"cell": {"a": 5.444, "c": 10.735}, "sites": [["Be", "2a", 0, 0, 0], ["Cd", "2c", 0, 0.5, 0.25], ["Ge", "2b", 0, 0, 0.5], ["Ge", "2d", 0, 0.5, 0.75], ["P", "8g", 0.2247, 0.2538, 0.8854]], "relaxed_in": "r²SCAN", "starting_structure": "a calculated one from the Open Quantum Materials Database"}, "values": {"host_band_gap_eV": 1.72, "stable_charges": [2, 1, 0], "further_charges_may_be_stable": true, "transition_levels": [{"charges": "+2/+1", "above_valence_band_eV": 1.2, "below_conduction_band_eV": 0.52}, {"charges": "+1/0", "above_valence_band_eV": 1.41, "below_conduction_band_eV": 0.3}], "formation_energy_with_fermi_level_at_valence_band_top_eV": {"+2": -1.14, "+1": 0.06, "0": 1.47}, "formation_energy_with_fermi_level_in_mid_gap_eV": 0.58, "growth_for_these_energies": {"favours_the_defect": "most", "chemical_potentials_from_elements_at_0_K_eV": {"Ge": 0.0, "Cd": -0.59}, "in_equilibrium_with": ["the phases into which the crystal would decompose, in its place", "solid CdGeP₂ from the Materials Project", "solid GeP from the Materials Project"]}, "opposite_growth": {"chemical_potentials_from_elements_at_0_K_eV": {"Ge": -0.07, "Cd": -0.07}, "in_equilibrium_with": ["the phases into which the crystal would decompose, in its place", "solid CdGeP₂ from the Materials Project", "solid CdP₂ from the Materials Project", "solid Cd₃P₂ from the Materials Project"], "adds_to_formation_energy_eV": 0.59}, "unpaired_electrons": {"+2": 0, "+1": 1, "0": 0}, "capture_of_a_carrier": {"charge_before": 1, "captures": "hole", "zero_phonon_line_eV": 1.2, "relaxation_energy_eV": 0.25, "mean_phonon_energy_meV": 36, "huang_rhys_factor": 7.0, "classical_barrier_to_nonradiative_capture_eV": 0.89, "emission_peak_if_radiative_eV": 0.95, "emission_width_at_300_K_eV": 0.29}}, "ground_state": {"method": "r²SCAN", "program": "our DFT code", "energy_above_hull_meV_per_atom": 44, "magnetic_order": "none"}, "notes_on_the_results": {"notes": ["Aligned by the mean electrostatic potential, HSE06's valence-band top lies 0.28 eV below r²SCAN's, and its conduction-band bottom 0.18 eV above r²SCAN's, whose gap is 1.26 eV with the supercell's settings. Unless it is said below, a deep level stays put while those edges move, so its depth changes by that edge's shift.", "At a charge of +2, it has 4 P at 2.37 Å, where Cd had 4 P at 2.50 Å. At a charge of +1, with one unpaired electron and 67% of the atoms' spin on one Ge and three P, it has 4 P at 2.42 to 2.45 Å, where Cd had 4 P at 2.50 Å. At a charge of 0, it has 4 P at 2.45 to 2.54 Å, where Cd had 4 P at 2.50 Å, and lies 0.3 Å off the site.", "These energies put the crystal 44 meV per atom above its competing phases of other formulas, so it is taken as level with them, which narrows the chemical potentials' range or fixes them.", "At a charge of +1 the defect can capture a hole from the valence-band top, which frees 1.20 eV. The atoms then move, by 1.9 amu^½ Å in mass-weighted distance, and give 0.25 eV to phonons, so the emission peaks at 0.95 eV. Of that relaxation, 0.03 eV is the correction for the cell's size, mostly for the ions' polarisation beyond it. The motion and its forces are only those within the cell. By the forces that set off that motion, the phonons' mean energy is 36 meV, and so the Huang–Rhys factor is 7.0. That makes the band 0.22 eV wide at half its height in the cold, and 0.29 eV at 300 K. The two states' parabolas cross 0.89 eV up, which is the classical barrier to capture without light. Any error in HSE06's gap passes into these energies. Stiff modes rule the phonons' mean energy, so the Huang–Rhys factor is a lower bound. In our tests in GaN, this method's emission peaks were 0.15 to 0.9 eV too low.", "No run was made at a negative charge, since the search stops where PBEsol shows no level of the defect's own for more electrons, so such a state isn't ruled out.", "These further numbers aren't settled. At a charge of +1 the search for a trapped electron found one that is bound by 0.52 eV, but only 21% of it lies on its leading atom. The distortion that traps the electron costs 0.25 eV, so that its light would peak at 0.95 eV.", "With the Fermi level less than 0.57 eV above the valence-band top its energy is below zero, so it would form until it had pushed the Fermi level back.", "The charge +1 is stable by only 0.11 eV, which is within this method's error, so it may not be stable at all. Only the nearest neighbours are listed, so longer bonds may be left out."], "on_the_method": {"known_error": "This sort of defect wasn't checked systematically, but donors' levels deeper than 0.1 eV were 0.4 eV from measured ones on average, and anion vacancies' 0.6 eV; formation energies were 0.5 eV off for Schottky and Frenkel pairs, nearly all in halides, and a like calculation of neutral oxygen vacancies was 0.8 eV off."}}, "run_times": {"this_property": ["Our DFT code, r²SCAN single point (8 atoms, 75 k-points): 9 s on 4 vCPUs (Intel Xeon Platinum 8259CL).", "Our DFT code, HSE06 single point with band energies (8 atoms, 5×5×5 k-mesh, bands at 4 k-points): 77 s on 16 vCPUs (Intel Xeon).", "Our DFT code, r²SCAN single point with band energies (8 atoms, 128 k-points, bands at 4 k-points): 9 s on 4 vCPUs (Intel Xeon).", "Our DFT code, r²SCAN DFPT Γ-point phonons, permittivity and Born charges with their ground state (8 atoms, 5×5×5 k-mesh, further k-points of its own for the field's response): 23 s on 16 vCPUs (AMD EPYC).", "pydefect, finite-size charge corrections, 16 runs: 2 to 3 s each on 4 vCPUs (AMD EPYC), summing to 34 s.", "Its runs, timed or not, include those on the perfect crystal, and any on an element, but not those behind its hull of competing phases."]}}